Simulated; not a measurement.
{"subject": "Diffusion of one Mo adatom at a B step (with a triangular microfacet) of Re(0001)", "series": ["Adatoms at a B step (with a triangular microfacet) of Re(0001), in which the adatom changes", "Mo adatoms at a B step (with a triangular microfacet) of metals' close-packed faces, in which the substrate's metal changes"], "substrate": "The cell has Re₁₀₈ and one adatom, in 8.25 × 19.58 Å at 90°, and is 25.1 Å high. It was cut from the hcp crystal (a = 2.752 Å in r²SCAN+rVV10, and r²SCAN+rVV10's c/a of 1.618), with close-packed rows along x, and its lowest 54 atoms are held. The slab is the vicinal (1 0 -1 8) face, whose straight steps have no kinks and lie only four or five rows apart. The clean slab was relaxed in each semilocal method, also from one random shake, which found nothing lower by over 0.02 eV. No other reconstruction was tried, whatever the real face does.", "method": {"r²SCAN+rVV10": "Plane-wave PAW in the DFT code, with a cutoff of 450 eV (the middle of a smooth one), 4 × 2 k-points shifted off Γ, Gaussian smearing of 0.15 eV extrapolated to zero, and a dipole correction. Spin is collinear, with a free moment. Each site and saddle is converged to 0.03 eV/Å on DFT's own forces, and each saddle's DFT curvature along its path is negative or nearly zero, unless a doubt says otherwise. Forces had an SCF tolerance of 1e-6 eV an atom, which is looser than the default. Each energy had the default, and the program's search for lower electronic states.", "PBEsol": "Converged in the same way at its own lattice constant (-0.0%), with a cutoff of 420 eV. Its points began at r²SCAN+rVV10's, and it had no search of its own for other sites or paths.", "RPBE": "Converged in the same way at its own lattice constant (+1.2%), with a cutoff of 420 eV. Its points began at r²SCAN+rVV10's, and it had no search of its own for other sites or paths.", "search": "The learned potential PET-MAD-S v1.6.0, corrected to this case's 43 r²SCAN+rVV10 points, proposed the structures. From 17 unlike places it found 8 sites and traced 5 paths between sites, and 1 exchange with one surface atom, of which DFT followed the lowest if it came within about 0.6 eV of the hops. Every energy here is DFT's, but which sites a saddle joins, and the stability of each point in other directions, rest on that corrected potential.", "left_out": "The energies have no zero-point or thermal part, and no spin–orbit coupling. The cell is neutral, and the surface has no defects but those named."}, "known_errors": ["Against 5 measured barriers along steps, r²SCAN+rVV10's median error is 35% (0.27 eV), and against 10 measured Ehrlich–Schwoebel barriers it is 0.15 eV (120% of their mean size), with 0.68 eV the worst. PBEsol's are 39% and 136%, and RPBE's 30% and 98%. Always guessing the median measured value would err by 18% and 0.05 eV (44%), so both miss our marks. It was noticed afterwards that one measured descent probably counts from a trap at the step's brink. Counted so, r²SCAN+rVV10's median error falls to 0.10 eV (85%), which still misses. Real steps have kinks, at which descent can be easier. On flat faces, mostly of metals, r²SCAN+rVV10's barriers have a median error of 26% against 87 measurements, which misses our mark of 20%.", "Against 26 measured adsorption energies of metal atoms, nearly all on metals, r²SCAN+rVV10's median error is 26% (0.53 eV; always guessing the measured median gives 15%), and it binds too strongly in 21. That misses our mark of 10%.", "A harder search from other starts, begun on another potential, was made for 7 random cases of this sort (1 slower one had not ended, and may do worse). It changed none of 27 barriers by over 0.03 eV, and 1 more had a value in only one of the searches. Rearranged structures are only met by chance, and it met one over 0.1 eV below the usual search's lowest in none of those cases.", "In 4 random cases at steps, one more layer with a finer k-mesh and more vacuum changed barriers by a mean of 0.02 eV (4% of their mean size) and at most 0.05 eV, and adsorption energies by a mean of 0.01 eV (1% or less of their mean size) and at most 0.01 eV. It changed one case's Ehrlich–Schwoebel barriers by more, from +0.09 to -0.06 eV by a hop, and from -0.07 to -0.16 by exchange. Wider terraces weren't tried. "], "meanings": "An adsorption energy is from the clean slab and the free atom, and is negative where the atom binds. The terrace's hop runs along the step, between the first and second rows behind the edge's own. A barrier for descending counts from the lowest site at the brink, or from the terrace's if the brink has none. An Ehrlich–Schwoebel barrier is the descent's saddle less that of the terrace's hop. In an exchange the adatom takes the place of an atom of the edge, and pushes it out to the step's foot. Exchange on the terrace and along the foot isn't covered, though on some (100) faces it is the terrace's easier move.", "energies_eV": {"barrier for hopping on the terrace": {"r²SCAN+rVV10": 0.322, "PBEsol": 0.345, "RPBE": 0.31}, "barrier for hopping along the step's foot": {"r²SCAN+rVV10": 0.302, "PBEsol": 0.299, "RPBE": 0.273}, "barrier for descending by a hop": {"r²SCAN+rVV10": 1.437, "PBEsol": 1.423, "RPBE": 1.286}, "Ehrlich–Schwoebel barrier, by a hop": {"r²SCAN+rVV10": 1.139, "PBEsol": 1.116, "RPBE": 1.003}, "barrier for descending by exchange": {"r²SCAN+rVV10": 0.946, "PBEsol": 0.91, "RPBE": 0.9}, "Ehrlich–Schwoebel barrier, by exchange": {"r²SCAN+rVV10": 0.647, "PBEsol": 0.603, "RPBE": 0.618}, "energy at the step's foot, from the terrace": {"r²SCAN+rVV10": -0.815, "PBEsol": -0.851, "RPBE": -0.645}, "adsorption energy at the step's foot": {"r²SCAN+rVV10": -5.581, "PBEsol": -6.679, "RPBE": -5.237}}, "agreement_between_methods": ["The barrier for hopping along the step's foot spans 0.029 eV among these 3 methods, or 10% of their mean size.", "The adsorption energy at the step's foot spans 1.442 eV among these 3 methods, or 25% of their mean size.", "Of descent by a hop and descent by exchange, descent by exchange is lower in r²SCAN+rVV10, PBEsol and RPBE.", "They agree on the sign of each energy that more than one of them gives."], "rates_per_second": {"about": "At 25, 100, 250 and 400 °C, for crossing one copy of that saddle from the site that its barrier counts from, by transition-state theory with no tunnelling or recrossing. Every method takes r²SCAN+rVV10's prefactors, which treat the adatom alone, on a held slab, as a quantum harmonic oscillator. The prefactors haven't been checked against measurements, and an error of 0.1 eV in a barrier changes a rate 49-fold at 25 °C and 5.6-fold at 400 °C.", "hopping on the terrace": {"prefactor": "2.5e12, 2.5e12, 2.5e12, 2.5e12 (from vibrations of 3.4, 3.5 and 7.9 THz at the site, and 4.7 and 7.8 THz across the saddle)", "r²SCAN+rVV10": "9.2e6, 1.1e8, 2.0e9, 9.8e9", "PBEsol": "3.7e6, 5.6e7, 1.2e9, 6.6e9", "RPBE": "1.5e7, 1.7e8, 2.6e9, 1.2e10", "fastest_over_slowest": "3.9, 3, 2.2, 1.8"}, "hopping along the step's foot": {"prefactor": "2.1e12, 2.1e12, 2.1e12, 2.1e12 (from vibrations of 3.1, 3.6 and 6.5 THz at the site, and 5.2 and 6.5 THz across the saddle)", "r²SCAN+rVV10": "1.7e7, 1.8e8, 2.6e9, 1.2e10", "PBEsol": "1.9e7, 1.9e8, 2.8e9, 1.2e10", "RPBE": "5.1e7, 4.4e8, 5.0e9, 1.9e10", "fastest_over_slowest": "3.1, 2.5, 1.9, 1.6"}, "descending by a hop": {"prefactor": "4.3e12, 4.3e12, 4.2e12, 4.2e12 (from vibrations of 3.3, 3.6 and 8.0 THz at the site, and 4.2 and 5.4 THz across the saddle)", "r²SCAN+rVV10": "2.2e-12, 1.7e-7, 6.0e-2, 7.3e1", "PBEsol": "3.8e-12, 2.6e-7, 8.2e-2, 9.3e1", "RPBE": "7.9e-10, 1.8e-5, 1.7e0, 9.8e2", "fastest_over_slowest": "3.6e2, 1.1e2, 28, 14"}, "descending by exchange": {"prefactor": "2.5e12, 2.5e12, 2.5e12, 2.5e12 (assumed to be that for hopping on the terrace, so these rates may be tenfold off or more)", "r²SCAN+rVV10": "2.6e-4, 4.2e-1, 2.0e3, 2.1e5", "PBEsol": "1.1e-3, 1.3e0, 4.3e3, 3.9e5", "RPBE": "1.6e-3, 1.8e0, 5.4e3, 4.6e5", "fastest_over_slowest": "6, 4.2, 2.8, 2.2"}}, "sites_and_saddles_in_r²SCAN+rVV10": {"terrace site": {"nearest_neighbours_A": "1 Re at 2.41, 2 Re at 2.44", "distance_beyond_the_edge's_row_A": -3.87, "height_over_the_edge's_row_A": 1.92, "most_displaced_atom_of_the_slab": "Re, by 0.11 Å", "adatom's_Bader_charge_e": 0.25, "adatom's_Hirshfeld_moment_muB": 0.0, "change_in_the_work_function_eV": -0.39, "atoms_around_the_adatom_A": "Mo 0.00 0.00 0.00; Re 0.00 1.99 -1.36; Re 1.43 -0.38 -1.94; Re -1.43 -0.38 -1.94; Re 0.00 -2.63 -2.52; Re -2.74 1.95 -1.45; Re 2.74 1.95 -1.45; Re 0.00 0.91 -3.81"}, "saddle on the terrace": {"energy_over_the_terrace_site_eV": 0.322, "nearest_neighbours_A": "1 Re at 2.35, 1 Re at 2.36, 1 Re at 2.80", "distance_beyond_the_edge's_row_A": -3.42, "height_over_the_edge's_row_A": 1.93, "most_displaced_atom_of_the_slab": "Re, by 0.16 Å", "adatom's_Bader_charge_e": 0.21, "adatom's_Hirshfeld_moment_muB": 0.0, "change_in_the_work_function_eV": -0.42, "adatom's_rough_share_of_the_motion_along_the_path": 0.91, "atoms_around_the_adatom_A": "Mo 0.00 0.00 0.00; Re 0.86 1.60 -1.49; Re -0.65 -0.89 -2.08; Re -1.92 1.47 -1.43; Re 2.14 -0.77 -2.04; Re -0.59 3.79 -1.13; Re 0.78 0.48 -3.92; Re -3.38 -0.74 -2.12; Re 0.77 -3.08 -2.65; Re 3.55 1.53 -1.56"}, "site at the brink": {"energy_over_the_terrace_site_eV": 0.023, "nearest_neighbours_A": "1 Re at 2.38, 2 Re at 2.43", "distance_beyond_the_edge's_row_A": -1.44, "height_over_the_edge's_row_A": 1.9, "most_displaced_atom_of_the_slab": "Re, by 0.11 Å", "adatom's_Bader_charge_e": 0.24, "adatom's_Hirshfeld_moment_muB": 0.0, "change_in_the_work_function_eV": -0.37, "atoms_around_the_adatom_A": "Mo 0.00 0.00 0.00; Re 0.00 1.89 -1.44; Re -1.43 -0.46 -1.91; Re 1.43 -0.46 -1.91; Re -2.74 1.82 -1.54; Re 2.74 1.82 -1.54; Re 0.00 -2.70 -2.54; Re 0.00 0.86 -3.78"}, "saddle of the descent by a hop": {"energy_over_the_terrace_site_eV": 1.46, "nearest_neighbours_A": "2 Re at 2.31", "distance_beyond_the_edge's_row_A": 0.76, "height_over_the_edge's_row_A": 1.65, "most_displaced_atom_of_the_slab": "Re, by 0.14 Å", "adatom's_Bader_charge_e": 0.24, "adatom's_Hirshfeld_moment_muB": 0.77, "cell's_moment_muB": 0.72, "change_in_the_work_function_eV": -0.39, "adatom's_rough_share_of_the_motion_along_the_path": 0.92, "atoms_around_the_adatom_A": "Mo 0.00 0.00 0.00; Re -1.49 -0.40 -1.72; Re 1.50 -0.40 -1.72; Re 0.00 -2.60 -2.18; Re 0.00 1.04 -3.45; Re -2.74 -2.67 -2.25; Re 2.74 -2.67 -2.25"}, "saddle of the descent by exchange": {"energy_over_the_terrace_site_eV": 0.969, "nearest_neighbours_A": "1 Re at 2.36, 1 Re at 2.41, 1 Re at 2.59", "distance_beyond_the_edge's_row_A": -0.77, "height_over_the_edge's_row_A": 1.44, "most_displaced_atom_of_the_slab": "Re, by 0.94 Å, with its neighbours 1 Mo at 2.36, 1 Re at 2.45, 1 Re at 2.47 Å", "adatom's_Bader_charge_e": 0.21, "adatom's_Hirshfeld_moment_muB": 0.0, "change_in_the_work_function_eV": -0.33, "adatom's_rough_share_of_the_motion_along_the_path": 0.32, "atoms_around_the_adatom_A": "Mo 0.00 0.00 0.00; Re -0.42 2.01 -1.16; Re 1.14 -1.33 -1.66; Re -1.64 -1.15 -1.64; Re 2.45 1.03 -1.19; Re -0.30 0.17 -3.48; Re -3.13 1.08 -1.22; Re 1.11 2.48 -3.04; Re -0.33 -3.47 -2.25"}, "site at the step's foot": {"energy_over_the_terrace_site_eV": -0.815, "nearest_neighbours_A": "1 Re at 2.45, 2 Re at 2.59, 2 Re at 2.69", "distance_beyond_the_edge's_row_A": 2.32, "height_over_the_edge's_row_A": -0.18, "most_displaced_atom_of_the_slab": "Re, by 0.20 Å", "adatom's_Bader_charge_e": 0.3, "adatom's_Hirshfeld_moment_muB": 0.0, "change_in_the_work_function_eV": -0.11, "atoms_around_the_adatom_A": "Mo 0.00 0.00 0.00; Re 0.00 -0.94 -2.26; Re 1.41 1.43 -1.64; Re -1.41 1.43 -1.64; Re -1.42 -2.26 -0.31; Re 1.42 -2.26 -0.31; Re -2.74 -0.89 -2.02; Re 2.74 -0.89 -2.02; Re 0.00 3.72 -1.21; Re 0.00 1.12 -3.91"}, "saddle along the step's foot": {"energy_over_the_terrace_site_eV": -0.513, "nearest_neighbours_A": "1 Re at 2.36, 1 Re at 2.46, 1 Re at 2.51", "distance_beyond_the_edge's_row_A": 2.16, "height_over_the_edge's_row_A": -0.08, "most_displaced_atom_of_the_slab": "Re, by 0.20 Å", "adatom's_Bader_charge_e": 0.29, "adatom's_Hirshfeld_moment_muB": 0.0, "change_in_the_work_function_eV": -0.15, "adatom's_rough_share_of_the_motion_along_the_path": 0.84, "atoms_around_the_adatom_A": "Mo 0.00 0.00 0.00; Re -0.45 -2.30 -0.32; Re -0.44 1.70 -1.73; Re 0.97 -0.75 -2.19; Re -1.80 -0.72 -2.08; Re 2.37 -2.03 -0.41; Re 2.34 1.61 -1.75; Re -3.19 -2.15 -0.38; Re -3.18 1.62 -1.80; Re -0.43 -3.06 -2.75"}}, "clean_surface": {"work_function_eV": {"r²SCAN+rVV10": 4.77, "PBEsol": 4.76, "RPBE": 4.51}}, "free_atom": {"moment_muB": {"r²SCAN+rVV10": 6.0, "PBEsol": 6.0, "RPBE": 6.0}}, "run_times": ["r²SCAN+rVV10 relaxation of a bulk metal in the DFT code (2 atoms): 15 s on 8 vCPUs (AMD EPYC).", "r²SCAN+rVV10 relaxation of a clean slab (108 atoms): 2,513 s on 16 vCPUs (AMD EPYC 9755).", "search for sites and paths on the learned potential PET-MAD-S v1.6.0 (109 atoms): 655 s on 8 vCPUs (AMD EPYC).", "r²SCAN+rVV10 single points that steer the search in the DFT code, 5 runs (109 atoms): 29 to 34 s each on one H100.", "search for sites and paths on the learned potential PET-MAD-S v1.6.0, corrected to the DFT points so far, 3 runs (109 atoms): 296 to 472 s each on 8 vCPUs (Intel Xeon).", "r²SCAN+rVV10 points that settle a minimum, and its search for lower states, in the DFT code, 4 runs (109 atoms): 78 to 98 s each on one H100.", "r²SCAN+rVV10 points that settle a saddle, and its search for lower states, in the DFT code, 4 runs (109 atoms): 93 to 121 s each on one H100.", "r²SCAN+rVV10 single point of a clean slab, with the search for lower states, in the DFT code (108 atoms): 2,092 s on 16 vCPUs (AMD EPYC 9755).", "r²SCAN+rVV10 states of a free atom in the DFT code (1 atoms): 25 s on 8 vCPUs (AMD EPYC).", "r²SCAN+rVV10 single points for the adatom's vibrations in the DFT code, 6 runs (109 atoms): 31 to 81 s each on one H100.", "PBEsol relaxation of a bulk metal in the DFT code (2 atoms): 9 s on 8 vCPUs (AMD EPYC).", "PBEsol relaxation of a clean slab, 2 runs (108 atoms): 116 to 790 s each on 16 vCPUs (AMD EPYC, AMD EPYC 9755).", "PBEsol single point of a clean slab, with the search for lower states, in the DFT code (108 atoms): 512 s on 16 vCPUs (AMD EPYC).", "PBEsol states of a free atom in the DFT code (1 atoms): 10 s on 8 vCPUs (AMD EPYC).", "PBEsol points that settle a minimum, and its search for lower states, in the DFT code, 3 runs (109 atoms): 41 to 51 s each on one H100.", "PBEsol points that settle a saddle, and its search for lower states, in the DFT code, 4 runs (109 atoms): 56 to 83 s each on one H100.", "RPBE relaxation of a bulk metal in the DFT code (2 atoms): 8 s on 8 vCPUs (AMD EPYC).", "RPBE relaxation of a clean slab, 2 runs (108 atoms): 121 to 845 s each on 16 vCPUs (AMD EPYC, AMD EPYC 9755).", "RPBE single point of a clean slab, with the search for lower states, in the DFT code (108 atoms): 647 s on 16 vCPUs (AMD EPYC).", "RPBE states of a free atom in the DFT code (1 atoms): 9 s on 8 vCPUs (AMD EPYC).", "RPBE points that settle a minimum, and its search for lower states, in the DFT code, 3 runs (109 atoms): 44 to 61 s each on one H100.", "RPBE points that settle a saddle, and its search for lower states, in the DFT code, 4 runs (109 atoms): 62 to 78 s each on one H100."]}